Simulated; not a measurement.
{"formula": "Sc12NbC7", "space_group": "R-3", "property": "electric field gradients and quadrupole couplings", "method": {"name": "r²SCAN", "program": "dft", "known_error": "In our tests on 74 crystals, 83 quadrupole couplings of various elements lay typically 10% from the measured ones, and within 25% four times in five, though small ones can be far off."}, "notes": ["The gradients are for atoms at rest. Vzz is the tensor's principal value of largest size. A coupling is the size of eQVzz/h, for the isotope's tabulated quadrupole moment Q (Stone, IAEA, INDC(NDS)-0833, 2021). A site's number counts its element's sites in the structure's order."], "structure": {"cell": {"a": 11.9, "c": 8.09}, "sites": [["Sc", "18f", 0.0298, 0.4425, 0.6577], ["Sc", "18f", 0.049, 0.8814, 0.3259], ["Nb", "3a", 0, 0, 0], ["C", "3b", 0, 0, 0.5], ["C", "18f", 0.0497, 0.8712, 0.8376]], "relaxed_in": "r²SCAN", "starting_structure": "a calculated one from the Alexandria database"}, "values": {"sites": {"Sc1": {"Vzz_1e21_V_per_m2": 7.11, "asymmetry": 0.72, "isotope": "45Sc", "quadrupole_coupling_size_MHz": 37.8, "highest_NQR_line_MHz": 7.66}, "Sc2": {"Vzz_1e21_V_per_m2": -1.03, "asymmetry": 0.69, "isotope": "45Sc", "quadrupole_coupling_size_MHz": 5.46, "highest_NQR_line_MHz": 1.11}, "Nb": {"Vzz_1e21_V_per_m2": -1.89, "asymmetry": 0.0, "Vzz_axis": "along c", "isotope": "93Nb", "quadrupole_coupling_size_MHz": 14.6, "highest_NQR_line_MHz": 2.44}, "C1": {"Vzz_1e21_V_per_m2": -0.74, "asymmetry": 0.0}, "C2": {"Vzz_1e21_V_per_m2": -0.57, "asymmetry": 0.17}}}, "ground_state": {"method": "r²SCAN", "program": "dft", "energy_above_hull_meV_per_atom": 29, "magnetic_order": "none"}, "notes_on_the_results": {"notes": ["By Löwdin's projections, Nb's d orbitals hold 3.86 electrons, and dxy + dx²−y² − (dxz + dyz)/2 − dz² is −0.09, with z along the axis of Vzz. These counts move charge from anions to cations, so they compare only between sites with like neighbours, and to about 0.03 electron. A positive imbalance makes Vzz more positive, but uneven p orbitals, which aren't counted, often outweigh it.", "At Sc1, Sc2, C1 and C2, a coarser mesh of k-points may change the gradient by up to a quarter, or by 0.04 × 10²¹ V/m² where it is small."]}, "run_times": {"this_property": ["r²SCAN single point with electric field gradients, 2 runs (20 atoms): 15 s (7×7×7 k-mesh) and 24 s (9×9×9 k-mesh) on 16 vCPUs (AMD EPYC).", "r²SCAN single point (20 atoms, 7×7×7 k-mesh): 18 s on 16 vCPUs (AMD EPYC).", "Together these used 15 vCPU-minutes."]}}